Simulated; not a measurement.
{"film": "amorphous In–Ga–Zn oxide (In:Ga:Zn = 3:1:1)", "defect": "one added H", "method": "Plane-wave PAW DFT in VASP 6.6.1, with the potentials In_d, Ga_d_GW, Zn, O and H, at 450 eV, in a periodic amorphous cell of about 72 metal atoms, made self-consistent at the one k-point (¼, ¼, ¼). Each run begins with a rough one in PBEsol, which in a charged cell gives a BRMIX warning, as it starts from neutral atoms. Every run is a single point at a structure that r²SCAN relaxed in our DFT code, in a cell that a learned potential had quenched. A defect's structure is a minimum from a search about one site. It needn't be the lowest there, nor its charge the stable one. The cell has one defect for about 100 O, and a uniform background cancels any charge. Its O are matched to the perfect film's by the least movement, which also names any vacant site, and a distance from the defect is from the nearest of that site and its H. r²SCAN and LAK are meta-GGAs, and HSE06 is a screened hybrid. A shift is a core electron's binding energy, as XPS sees it, less its element's mean in the perfect cell. An initial-state shift has no hole, and is that of the depth of r²SCAN's 1s level, for the metals too. A shift with the hole comes from the cost in total energy of taking an electron from one atom's O 1s, In 3d, Ga 2p or Zn 2p shell and out of the cell, while the valence electrons relax, without spin, and the atoms and the other core electrons are held. That cost less the 1s level's depth is set against its mean over eight O, or two atoms of that metal, drawn at random from the perfect cell, and the difference is added to the initial-state shift. A defect's cell is aligned with the perfect one on the levels of the half of the atoms that lie furthest from the defect. The atoms described are any hydroxyl's O, the nearest metal to any H on metal and, where electrons are trapped, the nearby metal or pair of metals whose spheres gain most s electrons in r²SCAN. Beside an H, those must also match the metals that hold the electrons in our DFT code. If that leaves no O or no metal, the most changed one is added, which is that within 4 Å whose 1s level the defect moves most, up or down. In, Ga and Zn count as bonded to O within 2.65, 2.35 and 2.5 Å, and to H within 2.45, 2.2 and 2.25, and H to O within 1.3.", "film's_making": "The film is modelled by 8 cubic, periodic and stoichiometric cells of 168 atoms, with no surface and no hydrogen of their own. A learned potential cooled each from a melt, at 10 K/ps from 1,900 to 700 K, at no pressure. r²SCAN relaxed the cells to zero pressure, though a cube keeps a shear stress of about 1 GPa, and aged them: it put a vacancy (neutral, and +2) or a proton at each O, or a hydride beside each metal atom, relaxed, undid that and relaxed again, and kept any form that was over 0.04 eV lower with no O–O or metal–metal bond. A wider search can still find lower ones. A sputtered or ALD film isn't made so, and its structure may differ.", "known_errors": "An initial-state shift can have the wrong sign beside a defect: in our first 450 or so defects, r²SCAN's hole added 0.4 to 1.0 eV at a hydroxyl, and took 0.3 to 1.0 eV from a metal with trapped electrons, 0.2 ± 0.1 from a hydride's metal and 0.1 ± 0.2 from an O beside a vacancy. Beside a charged defect that was alone, with no free carriers, the shifts would be roughly 0.2 eV higher for each positive charge and lower for each negative one, which can be 100% of them, and that isn't added. The few drawn atoms leave the zero of the shifts with a hole unsure by about 0.04 eV, or 8% of a shift of 0.5 eV. In five defects' cells, a cutoff of 600 eV or four k-points moved r²SCAN's shifts by at most 0.01 eV, or 2% of their mean size. Between gases, such shifts were within about 5% of those of PySCF with all electrons, though each metal had only two or three gases. No larger cell was tried, and no second code has repeated a film.", "lab_check": "Against hydroxyls' measured O 1s shifts in eight crystalline hydroxides and oxyhydroxides, r²SCAN's were 14% (0.16 eV) off on average, mostly too small, which passes our bar of 25%. LAK's and HSE06's were 12% off. In amorphous InGaZnO₄, ZnGa₂O₄ and ZnAl₂O₄, seven separations of O 1s from a metal's line, less the same in that metal's own oxide, were 92% (0.23 eV) off in r²SCAN, which misses that bar, though the sources themselves scatter by 0.1 to 0.3 eV. The shifts of metal–metal bonds in GaSe and InSe had the right sign and were 33% too small, but are too few for a test. No shift at a vacancy or a hydride was checked.", "series": "XPS shifts: added H atoms in amorphous In–Ga–Zn oxide (In:Ga:Zn = 3:1:1)", "cell": {"name": "cell 2, site 72", "atoms_with_no_defect": "In42 Ga14 Zn14 O98", "side_Å": 12.91, "film's_density_g/cm³": 6.27}, "charge": "+1", "hydrogen_is": "a hydroxyl", "atoms_within_4_Å_of_the_defect_or_described_below,_by_their_numbers_in_this_cell,_xyz_in_Å": "H 168: 0.00 0.00 0.00; O 124: -0.65 0.10 0.71; O 112: -1.45 1.10 -1.64; O 142: 0.92 -2.01 -1.09; Ga 52: -2.11 1.51 0.02; In 26: 0.18 1.44 2.19; In 1: -0.68 -2.53 0.29; In 31: 0.35 1.75 -2.46; O 152: 0.44 -2.35 2.04; Zn 59: -1.72 -0.87 -2.50; O 113: 1.37 2.76 1.03; O 136: 0.14 -0.24 -3.26; O 72: -2.22 -2.15 -1.09; O 82: -1.38 2.77 1.16; Ga 46: 1.45 -1.36 -2.76; O 80: -3.36 0.88 1.25; O 86: 1.26 0.10 3.50; O 165: -1.64 -0.18 3.46; Ga 54: -3.03 -0.57 2.32; In 4: 2.90 -2.50 -0.59; O 128: -2.87 -2.24 1.56", "about_this_form": ["A wider search in r²SCAN has since found a lower form at this site and charge."], "atoms": [{"line": "O 1s of atom 124", "is": "a hydroxyl's O", "neighbours_(and_how_many_O_each_metal_has)": "Ga at 2.15 Å (5 O), In at 2.16 Å (5 O); H at 0.967 Å", "from_the_defect_Å": 0.97, "in_the_perfect_film": "Ga at 1.99 Å (5 O), In at 2.16 Å (5 O), Ga at 2.20 Å (5 O), In at 2.38 Å (6 O)", "moved_from_there_Å": 0.52, "initial-state_shift_in_r²SCAN_eV": 1.18, "of_which_the_change_from_the_perfect_film_eV": 1.22, "shift_with_the_hole_eV": {"r²SCAN": 1.97, "LAK": 2.13, "HSE06": 1.99}}, {"line": "Ga 2p of atom 52", "is": "the most changed metal within 4 Å", "neighbours": "O at 1.83, 1.86, 1.86, 1.93 and 2.15 Å; nearest metal Zn at 2.80 Å", "from_the_defect_Å": 2.6, "in_the_perfect_film": "O at 1.85, 1.87, 1.93, 1.97 and 1.99 Å; nearest metal Zn at 2.79 Å", "moved_from_there_Å": 0.1, "initial-state_shift_in_r²SCAN_eV": 0.2, "of_which_the_change_from_the_perfect_film_eV": 0.25, "shift_with_the_hole_eV": {"r²SCAN": 0.28, "LAK": 0.28, "HSE06": 0.29}}], "other_atoms_within_4_Å": {"columns": "the atom (and its neighbours), its distance from the defect in Å, its initial-state shift in r²SCAN, and the change in that from the perfect film, in eV", "rows": ["O 112 (In2GaZn) 2.45 0.57 0.14", "O 142 (In2Ga) 2.47 0.37 0.08", "In 26 (5 O) 2.63 0.07 0.06", "In 1 (5 O, was 6 O) 2.63 0.18 0.17", "In 31 (5 O) 3.04 0.21 0.03", "O 152 (In2Ga) 3.14 -0.27 0.19", "Zn 59 (5 O) 3.16 0.27 0.06", "O 113 (In3) 3.24 -0.37 0.08", "O 136 (In2GaZn) 3.27 0.49 0.03", "O 72 (In2Zn) 3.28 -0.04 0.09", "O 82 (In3Ga) 3.31 0.60 0.30", "Ga 46 (4 O) 3.40 0.12 0.01", "O 80 (InGa2Zn) 3.69 0.53 0.25", "O 86 (In4) 3.72 0.14 0.11", "O 165 (In2Ga) 3.83 0.32 0.27", "Ga 54 (4 O, was 5 O) 3.86 0.23 0.12", "In 4 (5 O) 3.88 -0.02 0.01", "O 128 (In3Ga) 3.96 0.90 0.14"]}, "initial-state_shifts_in_r²SCAN_of_the_cell's_97_O_other_than_a_hydroxyl's": {"mean_change_from_the_perfect_film_of_the_11_within_4_Å_eV": 0.15, "greatest_eV": {"here": 0.9, "at_the_same_sites_in_the_perfect_film": 0.88}, "number_over_+0.8_eV": {"here": 2, "at_the_same_sites_in_the_perfect_film": 1}}, "rough_addition_to_the_shifts_beside_the_defect_if_it_were_alone,_with_no_background_or_free_carriers,_as_a_point_charge_in_the_film's_calculated_static_permittivity_eV": 0.19, "mean_seconds_for_one_hole_on_16_vCPUs,_with_the_last_two_starting_from_r²SCAN's_orbitals": {"the start in PBEsol": 234, "r²SCAN": 378, "LAK": 538, "HSE06": 2294}, "run_times": ["r²SCAN ground state, with core levels and field gradients, in VASP, 2 runs (168 to 169 atoms): 642 to 664 s each on 16 vCPUs (AMD EPYC, Intel Xeon).", "single points with a core hole in r²SCAN, then LAK, then HSE06, in VASP, 2 runs (169 atoms): 2,726 to 4,165 s each on 16 vCPUs (AMD EPYC, Intel Xeon).", "LAK ground state, with core levels and field gradients, in VASP (169 atoms): 592 s on 16 vCPUs (AMD EPYC).", "HSE06 ground state, with core levels and field gradients, in VASP (169 atoms): 3,690 s on 16 vCPUs (AMD EPYC)."]}